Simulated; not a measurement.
{"formula": "Sc3P", "space_group": "Pnma", "property": "electric field gradients and quadrupole couplings", "method": {"name": "r²SCAN", "program": "dft", "known_error": "In our tests on 74 crystals, 83 quadrupole couplings of various elements lay typically 10% from the measured ones, and within 25% four times in five, though small ones can be far off."}, "notes": ["The gradients are for atoms at rest. Vzz is the tensor's principal value of largest size. A coupling is the size of eQVzz/h, for the isotope's tabulated quadrupole moment Q (Stone, IAEA, INDC(NDS)-0833, 2021). A site's number counts its element's sites in the structure's order."], "caution": "Some of these results are doubtful; see the notes after them.", "structure": {"cell": {"a": 6.788, "b": 8.436, "c": 5.767}, "sites": [["Sc", "4c", 0.0268, 0.25, 0.1419], ["Sc", "8d", 0.1752, 0.0505, 0.6503], ["P", "4c", 0.3734, 0.25, 0.9279]], "relaxed_in": "r²SCAN", "starting_structure": "a calculated one from the Materials Project"}, "values": {"sites": {"Sc1": {"Vzz_1e21_V_per_m2": -2.15, "asymmetry": 0.02, "Vzz_axis": "at 13° to its shortest bond (to P)", "isotope": "45Sc", "quadrupole_coupling_size_MHz": 11.4, "highest_NQR_line_MHz": 2.45}, "Sc2": {"Vzz_1e21_V_per_m2": -1.77, "asymmetry": 0.49, "Vzz_axis": "at 68° to its shortest bond (to P)", "isotope": "45Sc", "quadrupole_coupling_size_MHz": 9.44, "highest_NQR_line_MHz": 1.97}, "P": {"Vzz_1e21_V_per_m2": -2.18, "asymmetry": 0.02}}}, "ground_state": {"method": "r²SCAN", "program": "dft", "energy_above_hull_meV_per_atom": 0, "magnetic_order": "none"}, "notes_on_the_results": {"notes": ["At P, a coarser mesh of k-points may change the gradient by up to a quarter, or by 0.04 × 10²¹ V/m² where it is small."]}, "run_times": {"this_property": ["r²SCAN single point with electric field gradients, 2 runs (16 atoms): 11 s (280 k-points) and 15 s (560 k-points) on 16 vCPUs (AMD EPYC)."]}}